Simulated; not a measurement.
{"formula": "La5Si2B8", "space_group": "P4/mbm", "property": "optical response and colour of a metal", "method": {"name": "r²SCAN", "program": "dft", "known_error": "In our tests on 21 metals, its reflectance near 633 nm missed the measured one by 4 percentage points in the median, but by 19 to 28 in copper, TiN and AuAl₂, and in an earlier test by 38 in VN."}, "notes": ["The spectrum is that of independent particles, without local fields or spin–orbit coupling. The free electrons' damping isn't calculated, but taken as 0.1 eV. The transitions between bands are smeared by 0.1 eV, and their lifetimes, which would smooth peaks and dips, are left out.", "A reflectance is a flat surface's at normal incidence, and the colour is that of its mirror reflection in daylight. They and ε are means over polarisations. The film is free-standing and has that mean ε, and the sunlight is AM1.5G. The sphere is far smaller than the wavelength, and a value for a range is a mean over photon energy. The dip is the lowest clear local minimum from 390 to 750 nm, and its place is only rough.", "r²SCAN misplaces the f levels of La, so the transitions from or to them are unreliable.", "The lowest plasmon is taken as the first energy at which ε₁ rises through zero with an ε₂ under 2, or under 5 if that zero is sharp. The strongest peak of energy loss can lie far higher. Over 8 eV ε₁ often grazes zero, so the plasmon can be many eV wide, and another zero could have counted. Its energy hasn't been tested against measurement."], "structure": {"cell": {"a": 7.468, "c": 8.986}, "sites": [["La", "2a", 0, 0, 0], ["La", "8k", 0.1795, 0.6795, 0.2794], ["Si", "4g", 0.3902, 0.8902, 0], ["B", "4e", 0, 0, 0.3572], ["B", "4h", 0.4068, 0.9068, 0.5], ["B", "8j", 0.0394, 0.1698, 0.5]], "relaxed_in": "r²SCAN", "starting_structure": "a guess, made by putting other elements into another crystal's structure, and relaxing or resizing it with learned potentials"}, "values": {"unscreened_plasma_energy_of_free_electrons_eV": 2.46, "least_unscreened_plasma_energy_over_polarisations_eV": 0.99, "polarisation_of_plasmon_and_onset": "across c", "lowest_plasmon_eV": 14.53, "interband_onset_eV": null, "reflectance_percent": {"450 nm": 39, "550 nm": 46, "633 nm": 42, "650 nm": 42}, "permittivity_at_633_nm": {"ε1": 6.0, "ε2": 14}, "dip_in_reflectance": {"wavelength_nm": 410, "reflectance_percent": 34}, "interband_ε2": {"0.5 eV": 38, "0.75 eV": 33, "1 eV": 22, "1.25 eV": 18, "1.5 eV": 16, "2 eV": 14, "3 eV": 8.5, "5 eV": 9.2}, "colour_CIELAB": {"L*": 73, "a*": -6, "b*": 6, "C*": 9}, "sunlight_absorbed_by_an_opaque_piece_percent": 52, "daylight_through_a_10_nm_film_percent": 30, "width_of_hyperbolic_range_eV": 0.0, "absorption_of_a_small_sphere_in_water_um2_per_um3": {"400 to 700 nm": 17, "700 to 1350 nm": 6.7}, "mean_interband_ε2_from_800_to_2500_nm": 25}, "ground_state": {"method": "r²SCAN", "program": "dft", "energy_above_hull_meV_per_atom": 54, "magnetic_order": "none"}, "notes_on_the_results": {"notes": ["The free electrons' plasma energy is 2.46 eV (2.9 across c and 1.0 along c). The plasmon is given for light polarised across c, where the crystal conducts best. That polarisation's ε₁ first rises through zero at 1.14 eV, but with an ε₂ of 22 that is too damped to count as a plasmon. The lowest zero that is sharp, or has little loss, is the plasmon at 14.53 eV.", "Up to 8 eV, the mean ε₂ of the transitions between bands has a local peak of 11 at 3.5 eV. For light polarised across c, the ε₂ of the transitions between bands is already over 1 at 0.3 eV, the lowest energy that is looked at, so no onset is given. A clear window, in which it stays under 1 just above the plasmon, is looked for only where the plasmon lies under 5 eV.", "At 633 nm, depending on the polarisation, it reflects 45% across c and 36% along c, a contrast of 8 points by the unrounded values.", "Between 0.5 and 5 eV, a small sphere of it in water absorbs with its most prominent peak at 2.84 eV, where its cross-section for each volume is 24 μm² per μm³ and ε is 0.29 + 9.0i for the polarisation that absorbs most. By 5 eV that cross-section has risen further, to 51. The sphere's plasmon needs ε₁ near −3.5 and a small ε₂.", "From 0.3 eV, the lowest energy that is looked at, to 1.14 eV, ε₁ is negative for one polarisation and positive for another, and that is the widest of several such stretches. But to count as hyperbolic it has to be larger in size than ε₂ in both, and no such range is 0.05 eV wide. Within that stretch it comes nearest at 0.30 eV, where ε is −59 + 98i across c and 27 + 33i along c."]}, "run_times": {"this_property": ["r²SCAN single point with independent-particle optics (30 atoms, 128 k-points, 357 bands, k·p interpolation between the k-points): 63 s on 16 vCPUs (AMD EPYC)."]}}